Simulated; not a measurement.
{"material": "amorphous In₆Se₉₄", "family": "selector and phase-change alloys", "design": {"base": "Se", "second": "In", "second_percent": 6, "third": null, "third_percent": 0, "fourth": null, "fourth_percent": 0}, "nominal_atomic_percent": {"In": 6.0, "Se": 94.0}, "method": "A learned potential (a NEP) cooled 6 melts of about 100 atoms (starting temperature 1200 K) at 0.7 K/ps, under 0.3 GPa, and another, PET-MAD, annealed them. r²SCAN+rVV10 then relaxed each glass's atoms and volume at 0 K. The melts were cooled under a load, which was chosen to bring six trial glasses near their measured densities. So fast a quench leaves more disorder than a real glass has, and the composition may really crystallise or unmix. VASP then calculated the cells in r²SCAN+rVV10 at one k-point, without spin. A learned potential proposes how the ions follow a strain or a field, and directions in which it slides are pinned. That can leave one cell's modulus a fifth too high. The moduli are Voigt's averages, an upper bound. Neighbours are counted within 0.4 Å of the sum of their covalent radii but not across four-membered rings, and their means are over the atoms. The mean bond length averages each kind of bond's median. The formation energy is from the elements' crystals and molecules, with no correction. The electrons' responses are plain r²SCAN's. The spectrum is of independent electrons on a finer mesh, with the empty bands raised by HSE06's shift. Tauc's line is fitted where α is 100,000 to 400,000 per cm. The index is at 1550 nm, from that spectrum alone. The index leaves out the defects' absorption, below the Tauc gap or under 0.25 eV in r²SCAN. A nearly gapless cell's index can be a fifth from the others'.", "check_against_measurements": {"summary": "Against measurements on chalcogenide films and glasses, this method's mean error, and its root-mean-square error in a change, were: density 3% low and 4% (32 cases, and 1 with no value); Young's modulus 14% low and 20% (32 cases); index 7% high and 11% (18 cases); dielectric constant κ 4% high and 24% (8 cases, and 2 with no value); Tauc gap 22% low and 29% (27 cases). Over amorphous materials of all sorts, they were 1% high and 2% for 50 bond lengths, and 1% high and 13% for 53 coordination numbers. Between like materials the Tauc gap did no better than predicting no change. There were too few cases to judge dielectric constant κ. No formation energy or thermal conductivity was compared.", "properties": {"density": {"bar": "met", "least_change_taken_as_resolved": "10%"}, "Young's modulus": {"bar": "missed, with an error in a change of 20%, against a bar of 13% and 44% for predicting no change", "least_change_taken_as_resolved": "22%"}, "refractive index": {"bar": "missed, with an error in a change of 11%, against a bar of 3.5% and 22% for predicting no change", "least_change_taken_as_resolved": "13%"}, "mean bond length": {"bar": "missed, with an error in a change of 2.7% among films, against a bar of 2% and 22% for predicting no change", "least_change_taken_as_resolved": "4%"}, "mean coordination number": {"bar": "missed, with an error in a change of 13% (15% among films), against a bar of 10% and 69% for predicting no change", "least_change_taken_as_resolved": "17%"}}, "failed": {"Tauc gap, between like materials": "an error in a change of 29%, against a bar of 9% and 24% for predicting no change"}}, "remarks": ["Tauc's line is fitted to the cells' mean r²SCAN spectrum of independent electrons, raised by that much, where α is 100,000 to 400,000 cm⁻¹."], "density_g_per_cm3": {"mean": 4.408, "standard_error": 0.019, "cells": 6}, "youngs_modulus_gpa": {"mean": 13.709, "standard_error": 0.626, "cells": 6}, "refractive_index": {"mean": 2.732, "standard_error": 0.024, "cells": 4}, "tauc_gap_ev": {"mean": 1.345, "standard_error": 0.022, "cells": 4}, "mean_coordination": {"mean": 2.203, "standard_error": 0.014, "cells": 6}, "mean_bond_length_angstrom": {"mean": 2.429, "standard_error": 0.004, "cells": 6}, "formation_energy_ev_per_atom": {"mean": 0.006, "standard_error": 0.001, "cells": 6}, "neighbours": {"In": {"Se": {"number": 4.333, "median_distance_angstrom": 2.666}}, "Se": {"In": {"number": 0.277, "median_distance_angstrom": 2.666}, "Se": {"number": 1.791, "median_distance_angstrom": 2.356}}}, "spectrum": {"note": "Near and below the gap it includes the defect states that so fast a quench leaves.", "photon_energy_ev": [0.3, 0.8, 1.3, 1.8, 2.3, 2.8, 3.3, 3.8, 4.3], "epsilon_2": [0.0, 5.723, 1.108, 1.395, 4.308, 6.676, 7.595, 8.117, 7.8]}, "notes_on_the_results": {"remarks": ["Cell 1 gave no response to a field. Its gap in r²SCAN is under 0.25 eV, which is too narrow for a finite field.", "Cell 2 gave no response to a field. Its gap in r²SCAN is under 0.25 eV, which is too narrow for a finite field.", "Cell 3 gave no response to a field. Its gap in r²SCAN is under 0.25 eV, which is too narrow for a finite field.", "Cell 4 gave no response to a field. Its gap in r²SCAN is under 0.25 eV, which is too narrow for a finite field.", "HSE06's highest filled and lowest empty levels at Γ, which may be a defect's, lie 0.16, 0.29, 0.28, 0.32 eV apart in the cells. It puts the six levels on each side of the gap 0.47 eV further apart, on average, than r²SCAN does.", "The cells' own indices are 2.794, 2.720, 2.680, 2.731, and those cells' mean density is 4.407 g/cm³."]}, "run_times": ["melt and quench on a learned NEP in LAMMPS, and an anneal on PET-MAD-S 1.6, 6 runs (100 atoms): 902 to 1,601 s each on 4 vCPUs (AMD EPYC).", "r²SCAN+rVV10 relaxation in VASP, 6 runs (100 atoms): 1,055 to 3,734 s each on 16 vCPUs (AMD EPYC, Intel Xeon).", "a step, with no result, 4 runs: 91 to 135 s each on 16 vCPUs (AMD EPYC, Intel Xeon).", "r²SCAN+rVV10 elastic constants in VASP, 6 runs (100 atoms): 705 to 1,357 s each on 16 vCPUs (AMD EPYC, Intel Xeon).", "HSE06 levels in VASP, 4 runs (100 atoms): 180 to 269 s each on 16 vCPUs (AMD EPYC, Intel Xeon).", "r²SCAN optical spectrum in VASP, 4 runs (100 atoms): 399 to 576 s each on 16 vCPUs (AMD EPYC, Intel Xeon)."]}